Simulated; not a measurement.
{"formula": "MnSb2F12", "space_group": "P-1", "property": "Mössbauer parameters", "of": {"nucleus": "121Sb"}, "method": {"name": "r²SCAN+rVV10", "program": "dft", "known_error": "In our tests its isomer shifts missed 16 measured ones by 0.5 mm/s on average, and its quadrupole couplings missed 83 measured ones of various elements, three of them Sb's, by 10% in the median."}, "notes": ["The hyperfine field rests on the calculated magnetic order, leaves out its orbital and dipolar parts, and isn't given as a value. At Sb in Pd₂MnSb it was 15% too large (Phys. Rev. C 13, OSTI 7362589).", "The isomer shift is against InSb, from the density at the nucleus by a straight line that is fitted to measured shifts. In our tests that line put InSb itself at +0.47 mm/s, and not at zero. How well it ranks similar crystals hasn't been tested.", "Spin–orbit coupling is left out, which can move the gradients at and beside Sb. In our tests it moved some heavy elements' by next to nothing, and Bi's in Bi₂Se₃ by over half.", "The gradients are those of the magnetic state, whose order, uneven filling of the orbitals or slight distortion can give a site a gradient or an asymmetry that the structure's symmetry forbids.", "The remaining notes are on the crystal's structure and ground state.", "In our tests on five chlorides and bromides, the gap in r²SCAN with a U was up to 1.5 eV too narrow. We have tested no fluoride, whose gap may be several eV too narrow.", "r²SCAN+U+rVV10 can choose the wrong magnetic order, or give one to a crystal that really has none."], "values": {"sites": {"Sb": {"isomer_shift_mm_per_s": 9.7, "quadrupole_coupling_mm_per_s": -2.09, "Vzz_1e21_V_per_m2": 4.76, "asymmetry": 0.22, "Vzz_axis": "at 60° to its shortest bond (to F)", "contact_hyperfine_field_T": null}}}, "structure": {"cell": {"a": 4.988, "b": 5.497, "c": 8.547, "alpha": 74.42, "beta": 89.86, "gamma": 63.13}, "sites": [["Mn", "1a", 0, 0, 0], ["Sb", "2i", 0.2569, 0.5153, 0.7292], ["F", "2i", 0.0337, 0.2583, 0.4536], ["F", "2i", -0.0037, 0.7292, 0.8657], ["F", "2i", 0.0652, 0.2728, 0.7939], ["F", "2i", 0.4473, 0.7431, 0.7125], ["F", "2i", 0.4737, 0.7334, 0.0646], ["F", "2i", 0.4651, 0.7369, 0.3706]], "relaxed_in": "r²SCAN+U+rVV10 (U = 1.7 eV on Mn)", "starting_structure": "a measured one from the Crystallography Open Database"}, "ground_state": {"method": "r²SCAN+U+rVV10", "program": "dft", "energy_above_hull_meV_per_atom": 0, "magnetic_order": "antiferromagnetic"}, "notes_on_the_results": {"notes": ["The parameters are for atoms at rest. They are calculated without the U, on the structure and in the magnetic order that r²SCAN+U+rVV10 gave. The coupling is eQVzz, for a tabulated quadrupole moment Q of −543 mb (Stone, IAEA, INDC(NDS)-0833, 2021).", "At Sb the calculation gives a contact hyperfine field of size 6.7 T.", "By Löwdin's projections, Sb's valence shell holds 0.88 s and 1.45 p electrons, of which the p orbital along the axis of Vzz holds 0.48 electrons, and the two across it 0.49 each on average. These counts move charge from anions to cations, so they compare only between sites with like neighbours, and to about 0.03 electron. So small an imbalance says little about the gradient. In a few test crystals an s electron was worth about −19 mm/s of shift, and a p electron +1.", "The remaining notes are on the crystal's structure and ground state.", "Its volume ends 7% smaller than in the measured structure from which it began. The calculation leaves out thermal and zero-point expansion."]}, "run_times": {"this_property": ["r²SCAN+rVV10 single point, 3 runs (30 atoms, spin-polarised): from 16 s (24 k-points) to 2.1 min (112 k-points) on 16 vCPUs (AMD EPYC), summing to 3.3 min.", "r²SCAN+rVV10 single point with electric field gradients (30 atoms, 112 k-points, spin-polarised): 58 s on 16 vCPUs (AMD EPYC).", "Together these used 68 vCPU-minutes."]}}